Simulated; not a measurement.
{"material": "amorphous Zn₀.₆Ti₀.₄O₁.₄ on 4H-SiC", "family": "amorphous insulators on GaN and silicon carbide", "design": {"channel": "4H-SiC", "host": "Zn", "guest": "Ti", "share": 0.4, "nitrogen": 0}, "what": "one cell of amorphous Zn₀.₆Ti₀.₄O₁.₄", "formula": "Ti20Zn30O70", "method": "Quenched from the melt with the learned potential PET-MAD, which also gave the vibrations, and relaxed with its cell in r²SCAN (our DFT code). The gap with vibrations is from one snapshot, so its difference from the gap at rest is noisy. A gap is at Γ. It passes over one filled level for every 20 anions, and up to as many empty ones that are spread over fewer than ten atoms. The optical permittivity is from r²SCAN in VASP.", "check_against_measurements": {"summary": "Barriers for holes were compared with 18 photoemission values from three groups, mostly of simple oxides on GaN. A change of insulator within one group's values was 0.63 eV off, against 1.03 eV for predicting no change, but among the metal oxides alone it was hardly better than predicting no change. Barriers for electrons failed the same check (1.6 eV off, no better than no change), and oxynitrides, the interface's own dipole and the other properties are unchecked.", "properties": {"barrier for holes": {"bar": "missed, with an error in a change of 0.63 eV, where 0.5 was allowed and predicting no change gives 1.03", "least_change_taken_as_resolved": "0.65 eV"}}, "failed": {"barrier for electrons": "an error in a change of 1.63 eV, against a bar of 0.50 and 1.60 for predicting no change"}}, "known_limit": "Against 12 measured cases on GaN and SiC, ten of this method's conduction edges were within about 0.8 eV, as often high as low. MgO's was about 3 eV too low, and that of an oxide of Al and Ti 1.5 eV too high. So a change in the barrier for electrons between insulators was no better than predicting none.", "caveats": ["By our own rule, a cell is partly crystallised if its cations' strongest Bragg peak is over half a perfect crystal's. Glassy ones have 0.15 to 0.4 of it, and some lie between.", "The hybrid's gaps of these glasses can miss those of real films by about 2 eV either way. Silica's is 9.9 eV against a measured 8.9 (Afanas'ev and Stesmans, 2000), and MgO's barriers on GaN are 2.3 eV for holes and 0.1 for electrons, against a measured 1.2 and 2.8 (Supardan and colleagues, 2019)."], "quench_ps": 15.0, "partly_crystallised": false, "density_g_cm3": 4.357, "optical_permittivity_zz": 4.193, "gap_ev": {"r2scan": 2.988, "hse06": 4.224, "dielectric_dependent_pbe0": 4.869, "dielectric_dependent_pbe0_with_vibrations": 4.489}, "cations": {"Ti": {"anions_around": 5.2, "median_bond_angstrom": 1.905}, "Zn": {"anions_around": 4.1, "median_bond_angstrom": 1.986}}, "largest_force_left_ev_angstrom": 0.043, "structure_from_learned_potential": {"lattice_angstrom": [[11.576, 0.0, 0.0], [0.0, 11.576, 0.0], [0.0, 0.0, 11.576]], "sites_fractional": [["O", 0.4294, 0.9648, 0.7663], ["O", 0.5002, 0.8694, 0.0606], ["O", 0.4426, 0.5718, 0.5486], ["O", 0.0058, 0.0537, 0.2142], ["O", 0.3073, 0.2796, 0.3914], ["O", 0.1581, 0.4595, 0.1696], ["O", 0.225, 0.2339, 0.1827], ["Zn", 0.6831, 0.7135, 0.8511], ["Zn", 0.6032, 0.987, 0.741], ["Zn", 0.8698, 0.8796, 0.8521], ["O", 0.1488, 0.8118, 0.7324], ["O", 0.2725, 0.3836, 0.6113], ["O", 0.4483, 0.6066, 0.103], ["O", 0.3649, 0.2199, 0.7516], ["Zn", 0.623, 0.9238, 0.4647], ["O", 0.3891, 0.7245, 0.6996], ["Zn", 0.6246, 0.9463, 0.9829], ["Ti", 0.3053, 0.8721, 0.4562], ["Zn", 0.0702, 0.9685, 0.7586], ["Zn", 0.8143, 0.3765, 0.1783], ["O", 0.0331, 0.331, 0.5772], ["Zn", 0.2982, 0.5616, 0.6404], ["Zn", 0.6498, 0.2044, 0.5062], ["Ti", 0.5336, 0.6995, 0.5649], ["Zn", 0.5306, 0.4516, 0.1388], ["Zn", 0.7138, 0.4221, 0.6012], ["Ti", 0.3192, 0.8458, 0.7552], ["O", 0.6845, 0.4587, 0.0836], ["O", 0.3182, 0.7581, 0.1586], ["Ti", 0.1735, 0.3082, 0.5117], ["Ti", 0.4118, 0.6544, 0.2541], ["Ti", 0.9472, 0.5963, 0.8694], ["O", 0.7026, 0.8778, 0.8481], ["O", 0.0614, 0.5642, 0.7412], ["Zn", 0.9586, 0.4419, 0.668], ["Zn", 0.4039, 0.1375, 0.3872], ["Ti", 0.1669, 0.1575, 0.9098], ["O", 0.5189, 0.6792, 0.9096], ["O", 0.1757, 0.6344, 0.5557], ["O", 0.2945, 0.7928, 0.9147], ["Zn", 0.9881, 0.7663, 0.3876], ["O", 0.0899, 0.6605, 0.3034], ["Ti", 0.0655, 0.2009, 0.1948], ["O", 0.0251, 0.9108, 0.9145], ["O", 0.4296, 0.1292, 0.5583], ["Ti", 0.1959, 0.5953, 0.4034], ["O", 0.55, 0.5335, 0.2911], ["O", 0.8887, 0.8726, 0.312], ["O", 0.9604, 0.7198, 0.5405], ["Zn", 0.4325, 0.2954, 0.6143], ["Ti", 0.6339, 0.1468, 0.2278], ["O", 0.9738, 0.2902, 0.0919], ["Ti", 0.4126, 0.7476, 0.0225], ["Ti", 0.3073, 0.0894, 0.6465], ["O", 0.653, 0.9689, 0.3064], ["O", 0.512, 0.7651, 0.2931], ["O", 0.8807, 0.5255, 0.1924], ["O", 0.936, 0.4307, 0.8562], ["Zn", 0.7091, 0.4376, 0.9202], ["O", 0.6896, 0.0379, 0.1093], ["O", 0.5895, 0.4594, 0.8116], ["Ti", 0.824, 0.9915, 0.5865], ["Zn", 0.0334, 0.5651, 0.1604], ["O", 0.099, 0.8417, 0.1177], ["O", 0.1809, 0.3245, 0.9112], ["O", 0.727, 0.7472, 0.1838], ["O", 0.9121, 0.9777, 0.714], ["Zn", 0.5159, 0.4682, 0.4342], ["Ti", 0.055, 0.7017, 0.6651], ["O", 0.4426, 0.0842, 0.2019], ["O", 0.4857, 0.8427, 0.5174], ["O", 0.5557, 0.2401, 0.1036], ["O", 0.6123, 0.6728, 0.7006], ["O", 0.3055, 0.7251, 0.3846], ["Zn", 0.7707, 0.608, 0.0992], ["O", 0.5652, 0.3614, 0.5493], ["O", 0.8203, 0.5308, 0.6499], ["Ti", 0.3924, 0.203, 0.1195], ["O", 0.045, 0.2414, 0.3435], ["Zn", 0.1315, 0.7759, 0.9578], ["O", 0.7869, 0.288, 0.534], ["O", 0.35, 0.5135, 0.7951], ["Zn", 0.2802, 0.364, 0.786], ["O", 0.7575, 0.2357, 0.2351], ["O", 0.3632, 0.9724, 0.3632], ["O", 0.7907, 0.6098, 0.9268], ["Zn", 0.9252, 0.241, 0.4657], ["O", 0.0401, 0.6335, 0.9887], ["Zn", 0.2338, 0.3948, 0.044], ["O", 0.3793, 0.3725, 0.1468], ["O", 0.1126, 0.0945, 0.0385], ["Ti", 0.0135, 0.9595, 0.0729], ["O", 0.7827, 0.28, 0.9326], ["Zn", 0.6743, 0.1775, 0.9956], ["O", 0.1941, 0.1557, 0.5649], ["O", 0.5659, 0.183, 0.3675], ["O", 0.0131, 0.1832, 0.8549], ["O", 0.928, 0.7301, 0.7784], ["O", 0.3337, 0.158, 0.9826], ["O", 0.5962, 0.0862, 0.8808], ["O", 0.7637, 0.853, 0.5484], ["Zn", 0.4375, 0.1145, 0.8623], ["Ti", 0.7755, 0.8959, 0.2071], ["Zn", 0.1878, 0.8099, 0.2497], ["Ti", 0.9386, 0.2939, 0.9338], ["O", 0.2083, 0.0534, 0.7946], ["Ti", 0.2577, 0.3825, 0.2781], ["O", 0.8629, 0.9096, 0.0718], ["O", 0.1531, 0.4399, 0.4023], ["Zn", 0.013, 0.9974, 0.3709], ["O", 0.1397, 0.8863, 0.3951], ["O", 0.9125, 0.0662, 0.4804], ["Zn", 0.4888, 0.9215, 0.232], ["Zn", 0.6539, 0.6693, 0.3112], ["Ti", 0.4967, 0.5785, 0.7907], ["O", 0.6718, 0.0536, 0.6002], ["O", 0.6594, 0.6526, 0.475], ["Zn", 0.7956, 0.6825, 0.5786], ["O", 0.3297, 0.524, 0.3252], ["O", 0.2793, 0.9302, 0.6043]]}, "structure_after_r2scan": {"lattice_angstrom": [[11.481, 0.19, -0.074], [0.19, 11.483, 0.025], [-0.074, 0.025, 11.679]], "sites_fractional": [["O", 0.4316, 0.9581, 0.7682], ["O", 0.5012, 0.8666, 0.062], ["O", 0.4484, 0.5738, 0.5414], ["O", 0.0077, 0.0566, 0.2126], ["O", 0.303, 0.2765, 0.3915], ["O", 0.1433, 0.4512, 0.1713], ["O", 0.2232, 0.2302, 0.1857], ["Zn", 0.6861, 0.7166, 0.8446], ["Zn", 0.6051, 0.9913, 0.7433], ["Zn", 0.8721, 0.881, 0.8517], ["O", 0.1508, 0.8103, 0.7301], ["O", 0.2744, 0.385, 0.6111], ["O", 0.4602, 0.6031, 0.1019], ["O", 0.3621, 0.216, 0.751], ["Zn", 0.6228, 0.928, 0.4651], ["O", 0.3919, 0.7191, 0.6985], ["Zn", 0.6237, 0.9467, 0.9852], ["Ti", 0.3032, 0.873, 0.455], ["Zn", 0.0707, 0.9677, 0.7603], ["Zn", 0.8152, 0.3769, 0.1786], ["O", 0.0335, 0.3375, 0.5727], ["Zn", 0.3074, 0.5599, 0.6362], ["Zn", 0.6554, 0.2111, 0.5082], ["Ti", 0.5385, 0.7009, 0.5568], ["Zn", 0.5347, 0.4373, 0.1388], ["Zn", 0.7057, 0.4186, 0.6353], ["Ti", 0.3201, 0.8427, 0.7551], ["O", 0.6869, 0.4568, 0.0752], ["O", 0.318, 0.7499, 0.1545], ["Ti", 0.1755, 0.313, 0.5111], ["Ti", 0.4167, 0.6481, 0.2506], ["Ti", 0.9515, 0.5962, 0.8714], ["O", 0.7044, 0.8803, 0.8508], ["O", 0.0665, 0.5583, 0.7452], ["Zn", 0.9579, 0.4428, 0.6694], ["Zn", 0.405, 0.1337, 0.3888], ["Ti", 0.1659, 0.1584, 0.908], ["O", 0.5248, 0.6736, 0.9059], ["O", 0.1793, 0.6339, 0.556], ["O", 0.2965, 0.7884, 0.9136], ["Zn", 0.989, 0.7702, 0.3938], ["O", 0.0892, 0.6634, 0.3039], ["Ti", 0.0602, 0.2054, 0.1946], ["O", 0.0272, 0.9116, 0.9155], ["O", 0.4257, 0.1241, 0.5583], ["Ti", 0.1984, 0.5978, 0.4035], ["O", 0.5553, 0.525, 0.2899], ["O", 0.8892, 0.8757, 0.3108], ["O", 0.9625, 0.716, 0.5427], ["Zn", 0.432, 0.289, 0.6148], ["Ti", 0.6323, 0.1488, 0.2329], ["O", 0.9599, 0.2912, 0.0898], ["Ti", 0.4167, 0.7436, 0.0231], ["Ti", 0.3038, 0.0879, 0.646], ["O", 0.6517, 0.9695, 0.307], ["O", 0.5123, 0.7606, 0.2923], ["O", 0.8725, 0.5304, 0.2007], ["O", 0.9312, 0.4305, 0.8601], ["Zn", 0.7125, 0.4427, 0.9141], ["O", 0.6851, 0.0408, 0.1118], ["O", 0.6098, 0.4621, 0.7863], ["Ti", 0.8235, 0.9936, 0.5857], ["Zn", 0.0246, 0.5708, 0.167], ["O", 0.1022, 0.8424, 0.1183], ["O", 0.1843, 0.3256, 0.9098], ["O", 0.7264, 0.7502, 0.1813], ["O", 0.9115, 0.977, 0.7131], ["Zn", 0.5302, 0.4647, 0.4355], ["Ti", 0.0583, 0.6977, 0.6676], ["O", 0.4476, 0.0866, 0.2058], ["O", 0.4865, 0.8464, 0.5138], ["O", 0.5514, 0.2483, 0.1094], ["O", 0.6155, 0.6815, 0.6949], ["O", 0.3069, 0.7262, 0.3829], ["Zn", 0.7654, 0.609, 0.0948], ["O", 0.5627, 0.3588, 0.5562], ["O", 0.8191, 0.534, 0.6563], ["Ti", 0.3851, 0.2023, 0.1217], ["O", 0.0333, 0.2475, 0.3387], ["Zn", 0.1353, 0.7731, 0.9636], ["O", 0.7891, 0.2894, 0.5558], ["O", 0.3627, 0.5087, 0.7905], ["Zn", 0.2797, 0.3661, 0.785], ["O", 0.7537, 0.2389, 0.2403], ["O", 0.3572, 0.9715, 0.3585], ["O", 0.7942, 0.6142, 0.9277], ["Zn", 0.9239, 0.2458, 0.4731], ["O", 0.0442, 0.6312, 0.9919], ["Zn", 0.2235, 0.399, 0.0436], ["O", 0.3709, 0.3736, 0.1454], ["O", 0.1078, 0.0991, 0.0352], ["Ti", 0.0137, 0.9624, 0.0723], ["O", 0.7738, 0.2733, 0.9213], ["Zn", 0.6662, 0.1819, 0.9983], ["O", 0.1902, 0.1578, 0.5636], ["O", 0.5667, 0.1841, 0.3733], ["O", 0.013, 0.1865, 0.849], ["O", 0.9324, 0.7301, 0.7802], ["O", 0.3314, 0.1509, 0.9864], ["O", 0.5917, 0.0873, 0.8846], ["O", 0.7668, 0.8548, 0.5444], ["Zn", 0.4296, 0.1058, 0.8639], ["Ti", 0.7745, 0.8983, 0.2058], ["Zn", 0.1906, 0.8104, 0.2513], ["Ti", 0.9288, 0.2901, 0.9313], ["O", 0.2089, 0.0514, 0.7944], ["Ti", 0.2534, 0.3814, 0.2771], ["O", 0.8634, 0.915, 0.0726], ["O", 0.1526, 0.4432, 0.4008], ["Zn", 0.0065, 0.0014, 0.368], ["O", 0.1369, 0.8875, 0.3961], ["O", 0.9086, 0.0702, 0.4797], ["Zn", 0.4904, 0.9193, 0.232], ["Zn", 0.6601, 0.6636, 0.3062], ["Ti", 0.5024, 0.5826, 0.7829], ["O", 0.6696, 0.0553, 0.6028], ["O", 0.6646, 0.6515, 0.4694], ["Zn", 0.7977, 0.681, 0.5771], ["O", 0.3268, 0.5236, 0.3191], ["O", 0.2801, 0.9287, 0.6037]]}, "run_times": ["r²SCAN and HSE06 on the channel's crystal in our DFT code (8 atoms): 8 s on 16 vCPUs (Intel Xeon).", "melt, quench and vibrations of the glass with PET-MAD, 6 runs (120 atoms): 2,623 to 2,769 s each on 4 vCPUs (AMD EPYC).", "r²SCAN relaxation of the glass in our DFT code, 6 runs (120 atoms): 228 to 1,535 s each on 16 vCPUs (AMD EPYC, Intel Xeon).", "levels of the glass in our DFT code, once with HSE06 and twice with dielectric-dependent PBE0, 6 runs (120 atoms): 412 to 1,030 s each on 16 vCPUs (AMD EPYC, Intel Xeon).", "melt and quench of the insulator on the channel with PET-MAD, 10 runs (288 atoms): 1,038 to 1,662 s each on 16 vCPUs (AMD EPYC).", "r²SCAN relaxation of the stack in our DFT code, 10 runs (384 atoms): 211 to 889 s each on 16 vCPUs (AMD EPYC, Intel Xeon)."]}